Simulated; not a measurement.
{"formula": "MgPd2Ag", "space_group": "P4/mmm", "property": "electric field gradients and quadrupole couplings", "method": {"name": "r²SCAN", "program": "our DFT code", "known_error": "In our tests on 74 crystals, 83 quadrupole couplings of various elements lay typically 10% from the measured ones, and within 25% four times in five, though small ones can be far off."}, "notes": ["The gradients are for atoms at rest. Vzz is the tensor's principal value of largest size. A coupling is the size of eQVzz/h, for the isotope's tabulated quadrupole moment Q (Stone, IAEA, INDC(NDS)-0833, 2021).", "The gradient at Pd is what is left of large parts that cancel. In our repeats of gradients over 0.3 × 10²¹ V/m² that passed our other checks, our DFT code's and VASP's sizes differed by over a quarter at 3 of 36 sites of Pd and 12 of 55 of Pt."], "caution": "Some of these results are doubtful; see the notes after them.", "values": {"sites": {"Mg": {"Vzz_1e21_V_per_m2": -0.48, "asymmetry": 0.0, "Vzz_axis": "along c", "isotope": "25Mg", "quadrupole_coupling_size_MHz": 2.33, "highest_NQR_line_MHz": 0.7}, "Pd": {"Vzz_1e21_V_per_m2": -6.34, "asymmetry": 0.57, "isotope": "105Pd", "quadrupole_coupling_size_MHz": 101, "highest_NQR_line_MHz": 28.8}, "Ag": {"Vzz_1e21_V_per_m2": -3.85, "asymmetry": 0.0}}}, "structure": {"cell": {"a": 4.154, "c": 3.666}, "sites": [["Mg", "1a", 0, 0, 0], ["Pd", "2e", 0, 0.5, 0.5], ["Ag", "1c", 0.5, 0.5, 0]], "relaxed_in": "r²SCAN", "starting_structure": "a calculated one from the Alexandria database"}, "ground_state": {"method": "r²SCAN", "program": "our DFT code", "energy_above_hull_meV_per_atom": 4, "magnetic_order": "none"}, "notes_on_the_results": {"notes": ["At Pd and Ag, a coarser mesh of k-points may change the gradient by up to a quarter, or by 0.04 × 10²¹ V/m² where it is small."]}, "run_times": {"this_property": ["Our DFT code, r²SCAN single point with electric field gradients (4 atoms, 15,162 k-points): 18 s on 16 vCPUs (AMD EPYC).", "Our DFT code, r²SCAN single point with electric field gradients (4 atoms, 5,880 k-points): 25 s on 4 vCPUs (AMD EPYC).", "Together these used 6.5 vCPU-minutes."]}}